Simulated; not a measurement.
{"formula": "Ba2CoSi2O7", "space_group": "C2/c", "property": "magnetic ordering temperature, exchange couplings and magnons", "method": {"name": "r²SCAN+U (U = 2.3 eV on Co) fit to collinear orders' energies, with a classical Monte Carlo", "program": "The DFT code and UppASD 6.0.2", "known_error": "On oxides and fluorides with a U it was mostly too low, and came within a quarter of the measured ordering temperature for 7 of 9 in our first test but only 1 of 11 in a second, where it gave 0.1 to 2 times the measured one, and it was far too high for a ferromagnetic iodide."}, "notes": ["These values belong to the calculated collinear order, which may well not be the real one, and another order would have others.", "The couplings are from the energies of collinear orders, with the relaxed crystal held. 16 runs were made, in cells of up to 48 atoms. The k-meshes have 16 to 30 points.", "The model leaves out anisotropy, which can hold a collinear order against a small gain.", "The Curie–Weiss temperature is much rougher than an ordering temperature, and can have the wrong sign where couplings compete.", "A coupling's neighbours are the number of such pairs that an atom of its first site has, on average.", "With the same couplings, quantum spins S would have mean-field and Curie–Weiss temperatures (S + 1)/S times as large as these classical ones.", "With a U the couplings and magnons may still be too strong. Classical spins order too low, which can hide that in the temperature.", "The remaining notes are on the crystal's structure and ground state.", "In our tests on oxides, the gap in r²SCAN with a U missed measured ones by 0.5 eV on average, and was about as often too wide as too narrow.", "r²SCAN+U can choose the wrong magnetic order, or give one to a crystal that really has none."], "caution": "Some of these results are doubtful; see the notes after them.", "values": {"neel_temperature_K": null, "mean_field_temperature_K": null, "curie_weiss_temperature_K": -10, "model_keeps_the_order": false, "magnon_bandwidth_meV": null, "mean_spins_with_what_they_induce_μB": {"Co": 3.0}, "chief_couplings": [{"pair": "Co–Co", "distance_Å": 4.78, "neighbours": 2, "spins": "opposed", "J_meV": -1.25}, {"pair": "Co–Co", "distance_Å": 6.72, "neighbours": 2, "spins": "opposed", "J_meV": -0.01}, {"pair": "Co–Co", "distance_Å": 6.84, "neighbours": 4, "spins": "parallel", "J_meV": 0.0}, {"pair": "Co–Co", "distance_Å": 6.97, "neighbours": 2, "spins": "opposed", "J_meV": 0.0}, {"pair": "Co–Co", "distance_Å": 7.01, "neighbours": 2, "spins": "opposed", "J_meV": 0.0}, {"pair": "Co–Co", "distance_Å": 8.47, "neighbours": 2, "spins": "parallel", "J_meV": -0.02}, {"pair": "Co–Co", "distance_Å": 8.48, "neighbours": 2, "spins": "parallel", "J_meV": -0.02}]}, "structure": {"cell": {"a": 8.469, "b": 10.742, "c": 8.485, "beta": 111.44}, "sites": [["Ba", "8f", 0.2265, 0.0419, 0.4737], ["Co", "4e", 0, 0.7423, 0.25], ["Si", "8f", 0.1135, 0.2823, 0.1378], ["O", "4e", 0, 0.3332, 0.25], ["O", "8f", 0.0272, 0.353, 0.9565], ["O", "8f", 0.1099, 0.1329, 0.1321], ["O", "8f", 0.2001, 0.1563, 0.7637]], "relaxed_in": "r²SCAN+U (U = 2.3 eV on Co)", "starting_structure": "a measured one from the Crystallography Open Database"}, "ground_state": {"method": "r²SCAN+U", "program": "dft", "energy_above_hull_meV_per_atom": 0, "magnetic_order": "antiferromagnetic"}, "notes_on_the_results": {"notes": ["They are fitted to E = −Σ J e·e over pairs of unit vectors, so a positive J favours parallel spins. There are 7 couplings, out to 8.5 Å, which take in those of longer bonds. The fit misses the energies by 0.00 meV per spin, where those energies span 2.6 meV per spin. One of the orders lies 0.07 meV per spin below the calculated order.", "All of one atom's couplings add up to: Co +2.44 meV. In such a sum each counts as positive where it favours this order. In the model, parallel spins lie 2.5 meV per spin above this order, with the structure held.", "Cooled in UppASD, the model ends in a spiral or canted state, 0.07 meV per spin below this order. That gain is 5.4% of the cooled state's energy. In that state the Co–Co pairs at 8.47 Å that are parallel in this order have a mean cosine of −1.00, and the Co–Co pairs at 8.48 Å that are parallel in this order have a mean cosine of −1.00.", "In a classical Monte Carlo (UppASD) the cooled state orders at 1.6 K, against 10.0 K in mean field. Since that state isn't the collinear order that was calculated, neither of its temperatures is given as a value. In one direction its order has next to no stiffness, since its layers or chains are hardly coupled or since couplings cancel, and a lone layer or chain of such spins never quite orders. So the Monte Carlo's figure is only an estimate: the temperature at which the order spreads across the finite sample that was simulated, or across one of its layers. Whether and where the real crystal orders would depend on its anisotropy and on quantum fluctuations, which are left out."]}, "run_times": {"this_property": ["r²SCAN+U single point, 16 runs (spin-polarised): from 11 s (24 atoms, 30 k-points) to 33 s (48 atoms, 18 k-points) on 16 vCPUs (AMD EPYC), summing to 5.6 min.", "UppASD, classical Heisenberg Monte Carlo temperature scan with the model's ground state (2 spins and 16 couplings per cell, supercells of some thousands of spins): 38 s on 16 vCPUs (AMD EPYC).", "Together these used 1.7 vCPU-hours."]}}